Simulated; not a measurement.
{"formula": "LaRhSn2", "space_group": "Cmcm", "property": "Bader charges", "method": {"name": "r²SCAN, with Bader's analysis of the density", "program": "our DFT code", "known_error": "In our tests on over 100 crystals, our DFT code's and VASP's mean charges of an element differed by 0.01 e in the median, and by about 0.3 e at most, in perchlorates, where our DFT code's match a calculation with all the electrons."}, "notes": ["Sites are numbered by element in the order of the structure's list, and are given only where an element's atoms differ by 0.05 e or more.", "A Bader charge is not an oxidation state: in a salt it's usually smaller, and in an alloy it also counts how the atoms share the space.", "Our own script averages the atoms' charges, and gives any maximum of the density on a bond between two like atoms of a non-metal or metalloid to those atoms.", "Electrons between the atoms, as in an electride, count as an atom's unless the density has a maximum there.", "The values leave out spin–orbit coupling."], "structure": {"cell": {"a": 4.666, "b": 17.208, "c": 9.7}, "sites": [["La", "4a", 0, 0, 0], ["La", "4c", 0, 0.2046, 0.25], ["Rh", "8f", 0, 0.353, 0.5035], ["Sn", "4c", 0, 0.4086, 0.25], ["Sn", "4c", 0, 0.5736, 0.25], ["Sn", "8f", 0, 0.1977, 0.589]], "relaxed_in": "r²SCAN", "starting_structure": "a calculated one from the Materials Project"}, "values": {"mean_charges_e": {"La": 1.5, "Rh": -1.13, "Sn": -0.19}, "charges_of_unlike_sites_e": {"La1": 1.59, "La2": 1.42, "Sn1": -0.1, "Sn2": -0.63, "Sn3": -0.01}, "mean_basin_volumes_Å3": {"La": 23.2, "Rh": 23.0, "Sn": 25.6}}, "ground_state": {"method": "r²SCAN", "program": "our DFT code", "energy_above_hull_meV_per_atom": 0, "magnetic_order": "none"}, "run_times": {"this_property": ["Our DFT code, r²SCAN single point with Bader charges (16 atoms, 270 k-points): 32 s on 16 vCPUs (AMD EPYC)."]}}